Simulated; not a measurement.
{"formula": "Na2ZnH4", "space_group": "Pnma", "property": "spin–orbit splittings at the band edges", "method": {"name": "r²SCAN with spin–orbit coupling", "program": "dft", "known_error": "In our tests on 11 semiconductors with no atom heavier than tellurium, r²SCAN's split-off energies were typically 5% under the measured ones (in Carrier and Wei, arXiv:cond-mat/0403409), while its gaps are usually too narrow, and its spin splittings have had only one test against measurement (Sakano et al., arXiv:1205.3005)."}, "notes": ["The bands, and so the gap, were made self-consistent with spin–orbit coupling, with no atom moved.", "The crystal has an inversion, which with time reversal keeps every level twofold, so no band's spins are split.", "Coordinates of k are in the reciprocal axes of the conventional cell.", "The remaining notes are on the crystal's structure and ground state.", "The gap in r²SCAN is typically 20 to 30% too narrow, by our tests."], "structure": {"cell": {"a": 6.806, "b": 5.421, "c": 9.364}, "sites": [["Na", "4c", -0.0157, 0.25, 0.1925], ["Na", "4c", 0.3314, 0.25, 0.9247], ["Zn", "4c", 0.2833, 0.25, 0.6003], ["H", "4c", 0.01, 0.25, 0.9485], ["H", "4c", 0.142, 0.25, 0.458], ["H", "8d", 0.2378, 0.0062, 0.6966]], "relaxed_in": "r²SCAN", "starting_structure": "a guess, made by putting other elements into another crystal's structure, and relaxing or resizing it with learned potentials"}, "values": {"r²SCAN_gap_without_the_coupling_eV": 4.06, "r²SCAN_gap_with_the_coupling_eV": 4.06, "valence_top_at": "near k = (0, 0.17, 0)", "conduction_bottom_at": "Γ", "valence_spin_splitting_meV": 0, "valence_spin_splitting_coefficient_α_eV_Å": 0, "conduction_spin_splitting_meV": 0, "conduction_spin_splitting_coefficient_α_eV_Å": 0}, "ground_state": {"method": "r²SCAN", "program": "dft", "energy_above_hull_meV_per_atom": 0, "magnetic_order": "none"}, "notes_on_the_results": {"notes": ["Without the coupling, neither edge is a threefold level that lies clear of the other bands, so no split-off energy is given."]}, "run_times": {"this_property": ["r²SCAN+SOC single point with band energies (28 atoms, 36 k-points, with a search for the band edges over many further k-points): 15 s on 16 vCPUs (Intel Xeon)."]}}